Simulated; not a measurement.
{"formula": "FeMo3S4", "space_group": "P-1", "property": "magnetic ground state among collinear orders", "method": {"name": "r²SCAN", "program": "dft", "known_error": "On insulators without a U in our tests, it told rightly whether a magnet has a net moment or is an antiferromagnet in 124 of 135, missed measured ordered moments by 0.4 μB on average, and gave an order to 9 of 22 that really have none."}, "notes": ["The moments are spins alone, and a site's is that within a sphere whose radius is about 0.4 of its atom's shortest bond.", "A label such as Mo1 counts that element's sites, in the structure's order.", "r²SCAN's large moments can open a gap in a chalcogenide or pnictide of Fe, Co or Ni that is really a metal, as FeSe is, though a real gap may also be over twice as wide.", "r²SCAN puts the magnetic metals Cr, Fe and Co too low in energy beside many of their compounds, so this crystal's energy above the hull may be too high."], "caution": "Some of these results are doubtful; see the notes after them.", "values": {"magnetic_order": "antiferromagnetic", "kind_of_order_is_decided_in_this_method": true, "net_moment_μB_per_formula_unit": 0.0, "site_moments_μB": {"Fe": [3.28, -3.28], "Mo1": [0.04, -0.04], "Mo2": [0.05, -0.05], "S2": [0.06, -0.06], "S3": [0.03, -0.03]}, "list_of_orders": [{"order": "the ground state's order (spins opposed in none of the Fe–Fe pairs at 2.42 Å, all at 4.58 Å, none at 5.42 Å, none at 6.48 Å and half at 6.53 Å)", "energy_meV_per_magnetic_atom": -23}, {"order": "spins opposed in none of the Fe–Fe pairs at 2.42 Å, all at 4.58 Å, all at 5.42 Å, none at 6.48 Å and all at 6.53 Å", "energy_meV_per_magnetic_atom": -21}, {"order": "spins opposed in none of the Fe–Fe pairs at 2.42 Å, all at 4.58 Å, none at 5.42 Å, all at 6.48 Å and half at 6.53 Å", "energy_meV_per_magnetic_atom": -19.5}, {"order": "spins opposed in none of the Fe–Fe pairs at 2.42 Å, none at 4.58 Å, none at 5.42 Å, all at 6.48 Å and none at 6.53 Å", "energy_meV_per_magnetic_atom": -17.3}, {"order": "parallel spins", "energy_meV_per_magnetic_atom": 0}, {"order": "spins opposed in all of the Fe–Fe pairs at 2.42 Å, all at 4.58 Å, all at 5.42 Å, none at 6.48 Å and none at 6.53 Å", "energy_meV_per_magnetic_atom": 243}]}, "structure": {"cell": {"a": 6.486, "b": 6.517, "c": 6.527, "alpha": 98.12, "beta": 91.66, "gamma": 95.43}, "sites": [["Fe", "2i", -0.0119, 0.1486, 0.4102], ["Mo", "2i", 0.2256, 0.4107, 0.0476], ["Mo", "2i", 0.4163, 0.5376, 0.728], ["Mo", "2i", 0.4558, 0.7765, 0.0989], ["S", "2i", 0.1394, 0.7223, 0.8885], ["S", "2i", 0.2042, 0.187, 0.7122], ["S", "2i", 0.2658, 0.6397, 0.3819], ["S", "2i", 0.3608, 0.1401, 0.2262]], "relaxed_in": "r²SCAN", "starting_structure": "a measured one from the Crystallography Open Database"}, "ground_state": {"method": "r²SCAN", "program": "dft", "energy_above_hull_meV_per_atom": 23}, "notes_on_the_results": {"notes": ["By their coarse meshes of k-points, the list's energies can be several meV off.", "Spins are parallel out to 2.42 Å, and opposed in all of the Fe–Fe pairs at 4.55 Å and in none at 5.44 Å. The spins form alternating (012) layers, 2.7 Å apart.", "This is the lowest state found from 17 collinear starts. The list's distances and energies, per Fe, are from rougher runs with fewer k-points, on the structure relaxed from parallel spins. With the two compared states relaxed and with the full k-points, this state lies 24 meV per Fe below parallel spins. The list leaves out further states, from −15.2 up."]}}